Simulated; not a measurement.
{"formula": "Ba2Pt3O8", "space_group": "C2/m", "property": "band gap under pressure", "method": {"name": "r²SCAN, from cells of slightly less and more volume with the shape and atoms relaxed, at 0 K", "program": "dft", "known_error": "In our tests of r²SCAN on nine mostly stiff crystals without moments, the gap's dE/d ln V was on average 1.0 eV from the measured one and its dE/dP 7 meV per GPa, though a soft crystal's error per GPa can be many times that."}, "notes": ["The slopes leave out spin–orbit coupling, which can change them.", "The remaining notes are on the crystal's structure and ground state.", "In our tests on compounds of Rh, Ir, Pd, Pt or Au with oxygen or a halogen, the gap in r²SCAN was typically 30 to 50% narrower than HSE06's, which may itself be too wide."], "caution": "The crystal's structure or ground state is in some doubt; see the notes after the results.", "structure": {"cell": {"a": 12.284, "b": 6.353, "c": 5.442, "beta": 109.95}, "sites": [["Ba", "4i", 0.2812, 0, 0.8282], ["Pt", "2a", 0, 0, 0], ["Pt", "4h", 0, 0.2519, 0.5], ["O", "4i", 0.0845, 0, 0.3973], ["O", "4i", 0.4086, 0, 0.5499], ["O", "8j", 0.0927, 0.2213, 0.8863]], "relaxed_in": "r²SCAN", "starting_structure": "a calculated one from the Alexandria database"}, "values": {"gap_slope_with_pressure_meV_per_GPa": 10.9, "gap_slope_with_log_volume_eV": -1.24, "least_direct_gap_slope_with_log_volume_eV": -1.61, "hydrostatic_bulk_modulus_GPa": 114}, "ground_state": {"method": "r²SCAN", "program": "dft", "energy_above_hull_meV_per_atom": 36, "band_gap_eV": 1.15, "band_gap_with_spin_orbit_eV": 1.21, "magnetic_order": "none"}, "notes_on_the_results": {"notes": ["With 2% less and more volume (steps of 0.02 in ln V), and the shape and atoms relaxed, the pressure changes by +2.39 and −2.18 GPa, which is a bulk modulus of 114 GPa. Each 1% of volume changes a by 0.51%, b by 0.30% and c by 0.21%, and the angles too.", "The r²SCAN gap changes by +25 meV when squeezed and by −25 meV when stretched, so dE/d ln V is −1.24 eV and dE/dP is 10.9 meV per GPa.", "The least direct gap changes by +32 meV when squeezed and by −33 meV when stretched, so its dE/d ln V is −1.61 eV and its dE/dP is 14.1 meV per GPa.", "The remaining notes are on the crystal's structure and ground state.", "Learned potentials relaxed some other structures of this formula and put them higher, and DFT didn't calculate them, so one may still be lower."]}, "run_times": {"this_property": ["r²SCAN relaxation in a fixed cell, 7 runs (13 atoms, 192 k-points): from 6 s (2 steps) to 32 s (5 steps) on 16 vCPUs, summing to 1.8 min.", "r²SCAN single point with band energies, 3 runs (13 atoms, 48 k-points): from 31 s (bands at 62 k-points) to 32 s (bands at 67 k-points) on 4 vCPUs (Intel Xeon), summing to 94 s.", "Together these used 35 vCPU-minutes."]}}